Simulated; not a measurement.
{"film": "amorphous Ga–Zn oxide (Ga:Zn = 1:2)", "defect": "an oxygen vacancy", "method": "Plane-wave PAW DFT in VASP 6.6.1, with the potentials In_d, Ga_d_GW, Zn, O and H, at 450 eV, in a periodic amorphous cell of about 72 metal atoms, made self-consistent at the one k-point (¼, ¼, ¼). Each run begins with a rough one in PBEsol, which in a charged cell gives a BRMIX warning, as it starts from neutral atoms. Every run is a single point at a structure that r²SCAN relaxed in our DFT code, in a cell that a learned potential had quenched. A defect's structure is a minimum from a search about one site. It needn't be the lowest there, nor its charge the stable one. The cell has one defect for about 100 O, and a uniform background cancels any charge. Its O are matched to the perfect film's by the least movement, which also names any vacant site, and a distance from the defect is from the nearest of that site and its H. The O K edge is the absorption of X-rays by one O's 1s electron, in the dipole approximation, as the mean of three polarisations. The cell is made self-consistent, without spin, with a whole 1s electron or half of one taken from that O and from the cell, in the meta-GGA r²SCAN or LAK. With that density held, the empty levels are found at four special k-points. A line's energy is its level, plus the cost in total energy of the whole hole in the same functional, plus one constant for each method, which puts crystalline ZnO's highest peak at 537.6 eV, the median of seven published spectra, which span 1.1 eV. Lines are Gaussians, 1 eV wide at half height, and there are no vibrations or excitations of a second electron. Everything is for 528 to 548 eV. The edge is where the cross-section first reaches 0.25 Mb, the mean energy is weighted by it, and a peak is a maximum that stands out by 3% of the highest. An initial-state shift is the depth of r²SCAN's 1s level with no hole, less the mean in the perfect cell. For that, the levels of the half of the atoms that lie furthest from the defect are aligned with the perfect cell's. The O is the hydroxyl's, or at a vacancy the one within 4 Å whose level the vacancy changes most, up or down. It's compared with the O at the same site of the perfect film. A film's spectrum would be the mean over all its O. In, Ga and Zn count as bonded to O within 2.65, 2.35 and 2.5 Å, and to H within 2.45, 2.2 and 2.25, and H to O within 1.3.", "film's_making": "The film is modelled by 7 cubic, periodic and stoichiometric cells of 156 atoms, with no surface and no hydrogen of their own. A learned potential cooled each from a melt, at 30 K/ps from 1,900 to 700 K, at no pressure. Most compositions were cooled more slowly, but those like this one then tend to crystallise. 1 more of this film's cells was dropped for beginning to crystallise. r²SCAN relaxed the cells to zero pressure, though a cube keeps a shear stress of about 1 GPa, and aged them: it put a vacancy (neutral, and +2) or a proton at each O, or a hydride beside each metal atom, relaxed, undid that and relaxed again, and kept any form that was over 0.04 eV lower with no O–O or metal–metal bond. A wider search can still find lower ones. A sputtered or ALD film isn't made so, and its structure may differ.", "known_errors": "At three sites in r²SCAN with a whole hole, a 3×3×3 mesh in place of the four k-points changed the cross-section by 1% on average, and moved the edge and peaks by at most 0.1 eV, though a faint peak can come or go. No larger cell was tried, and no second code has repeated a spectrum.", "lab_check": "Six measured peaks of crystalline β-Ga₂O₃, In₂O₃ and Mg(OH)₂ were compared with our nearest ones. On the scale that we had fixed beforehand, from the highest peaks of ZnO and MgO, r²SCAN's with a whole hole were 1.0 eV off on average, or 30% of the peaks' spacing, which misses our bar of 15%. That matched different peaks of MgO, so after seeing the spectra we set the scale here on ZnO alone. On it the miss is 0.5 eV (15%) with a whole hole in either functional, which is no fresh test. Half a hole does as well on the oxides, but gives no separate first peak in the hydroxide. The heights weren't checked, and we found no measured spectrum of a film like these or of a defect.", "series": "O K edges: oxygen vacancies in amorphous Ga–Zn oxide (Ga:Zn = 1:2)", "cell": {"name": "cell 5, site 126", "atoms_with_no_defect": "Ga24 Zn48 O84", "side_Å": 12.67, "film's_density_g/cm³": 5.14}, "charge": "0", "metals_about_the_vacant_site_in_the_perfect_film": "GaZn2", "atoms_within_4_Å_of_the_defect_or_described_below,_by_their_numbers_in_this_cell,_xyz_in_Å": "the vacant site: 0.00 0.00 0.00; Zn 60: -0.43 1.01 0.69; Ga 8: 1.35 0.16 -0.80; Zn 70: 0.24 -1.95 0.99; O 146: -2.31 0.52 0.65; O 108: 1.83 -1.67 0.00; O 127: 0.61 1.46 -2.23; O 77: -0.47 2.01 2.35; O 118: -0.74 -1.73 2.57; O 131: 3.04 0.93 -0.53; Zn 50: -2.27 -0.39 2.46; Ga 10: -1.13 2.10 -2.44; O 107: 2.18 -0.56 -2.61; Zn 26: -3.30 -1.03 -0.02; O 126: -2.38 -2.34 -1.16; O 89: -2.64 1.05 -2.26; Zn 51: -3.04 1.95 -0.50; O 79: -1.49 3.18 -0.96; Zn 62: -1.22 -2.23 -2.72; O 110: -0.02 -3.78 0.21; Ga 7: 3.42 1.71 1.09; Zn 58: 1.54 -3.55 -1.01", "O": "atom 79", "is": "the most changed O within 4 Å", "neighbours_(and_how_many_O_each_metal_has)": "Ga at 1.87 Å (4 O), Zn at 1.90 Å (4 O), Zn at 2.03 Å (4 O)", "from_the_defect_Å": 3.64, "in_the_perfect_film": "Ga at 1.91 Å (4 O), Zn at 1.97 Å (4 O), Zn at 2.09 Å (4 O), Zn at 2.21 Å (4 O)", "moved_from_there_Å": 0.21, "initial-state_shift_in_r²SCAN_eV": -0.59, "of_which_the_change_from_the_perfect_film_eV": -0.65, "absorption_in_the_perfect_film": {"cross-section_in_Mb_at_every_0.5_eV_from_528_eV": {"r²SCAN, whole hole": "0.00 0.00 0.00 0.00 0.00 0.00 0.02 0.06 0.15 0.31 0.51 0.82 1.19 1.42 1.36 1.14 0.96 0.91 0.95 0.96 0.77 0.55 0.42 0.35 0.32 0.33 0.36 0.40 0.40 0.38 0.34 0.31 0.31 0.31 0.32 0.34 0.36 0.37 0.37 0.39 0.40", "r²SCAN, half a hole": "0.00 0.00 0.00 0.00 0.00 0.01 0.05 0.10 0.18 0.27 0.40 0.61 0.90 1.22 1.36 1.29 1.19 1.20 1.35 1.34 1.09 0.84 0.65 0.52 0.45 0.45 0.48 0.51 0.50 0.45 0.40 0.38 0.37 0.38 0.41 0.41 0.40 0.40 0.42 0.43 0.43", "LAK, whole hole": "0.00 0.00 0.00 0.00 0.00 0.01 0.03 0.09 0.20 0.38 0.60 0.89 1.19 1.37 1.26 1.06 0.92 0.89 0.94 0.91 0.70 0.50 0.39 0.33 0.31 0.32 0.35 0.38 0.38 0.36 0.32 0.29 0.30 0.32 0.34 0.35 0.35 0.36 0.37 0.39 0.39"}, "peaks_in_eV_(and_Mb)": {"r²SCAN, whole hole": "534.6 (1.44), 537.3 (0.97), 541.8 (0.40)", "r²SCAN, half a hole": "535.0 (1.36), 537.2 (1.38), 541.5 (0.51)", "LAK, whole hole": "534.5 (1.37), 537.2 (0.95), 541.7 (0.38)"}, "edge_eV": {"r²SCAN, whole hole": 532.33, "r²SCAN, half a hole": 532.4, "LAK, whole hole": 532.14}, "mean_energy_eV": {"r²SCAN, whole hole": 538.27, "r²SCAN, half a hole": 538.59, "LAK, whole hole": 538.19}}, "absorption_with_the_defect": {"cross-section_in_Mb_at_every_0.5_eV_from_528_eV": {"r²SCAN, whole hole": "0.00 0.00 0.00 0.00 0.00 0.02 0.07 0.13 0.26 0.41 0.61 0.87 1.06 1.08 1.02 0.91 0.85 0.87 0.91 0.84 0.75 0.66 0.53 0.42 0.37 0.39 0.43 0.42 0.36 0.30 0.28 0.31 0.34 0.36 0.39 0.40 0.41 0.41 0.40 0.41 0.43", "r²SCAN, half a hole": "0.00 0.00 0.00 0.00 0.02 0.05 0.10 0.17 0.25 0.34 0.50 0.73 0.96 1.03 0.98 0.93 0.95 1.09 1.15 1.13 1.09 0.94 0.73 0.56 0.51 0.54 0.57 0.52 0.43 0.37 0.38 0.39 0.41 0.45 0.46 0.46 0.45 0.43 0.44 0.46 0.46", "LAK, whole hole": "0.00 0.00 0.00 0.00 0.01 0.04 0.09 0.17 0.31 0.46 0.65 0.89 1.06 1.03 0.95 0.88 0.84 0.87 0.89 0.80 0.71 0.60 0.48 0.39 0.35 0.37 0.41 0.39 0.34 0.29 0.28 0.31 0.34 0.37 0.39 0.40 0.40 0.40 0.40 0.41 0.42"}, "peaks_in_eV_(and_Mb)": {"r²SCAN, whole hole": "534.3 (1.09), 536.9 (0.91), 541.2 (0.44)", "r²SCAN, half a hole": "534.4 (1.03), 537.0 (1.15), 540.9 (0.57)", "LAK, whole hole": "534.1 (1.07), 536.8 (0.90), 541.1 (0.41)"}, "edge_eV": {"r²SCAN, whole hole": 531.97, "r²SCAN, half a hole": 532.02, "LAK, whole hole": 531.81}, "mean_energy_eV": {"r²SCAN, whole hole": 538.47, "r²SCAN, half a hole": 538.75, "LAK, whole hole": 538.39}}, "change_from_the_perfect_film_eV": {"edge": {"r²SCAN, whole hole": -0.36, "r²SCAN, half a hole": -0.38, "LAK, whole hole": -0.33}, "mean energy": {"r²SCAN, whole hole": 0.2, "r²SCAN, half a hole": 0.16, "LAK, whole hole": 0.2}}, "run_times": ["r²SCAN ground state, with core levels and field gradients, in VASP, 2 runs (155 to 156 atoms): 606 to 637 s each on 16 vCPUs (AMD EPYC).", "r²SCAN single point with a core hole, and its absorption at that density, in VASP, 2 runs (155 to 156 atoms): 1,109 to 1,646 s each on 16 vCPUs (AMD EPYC, Intel Xeon).", "r²SCAN single point with half a core hole, and its absorption at that density, in VASP, 2 runs (155 to 156 atoms): 1,594 to 1,797 s each on 16 vCPUs (AMD EPYC).", "LAK single point with a core hole, and its absorption at that density, in VASP, 2 runs (155 to 156 atoms): 1,381 to 1,452 s each on 16 vCPUs (AMD EPYC, Intel Xeon).", "LAK ground state, with core levels and field gradients, in VASP, 2 runs (155 to 156 atoms): 540 to 1,016 s each on 16 vCPUs (AMD EPYC)."]}